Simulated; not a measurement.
{"formula": "LaWN3", "space_group": "R3c", "property": "spin–orbit splittings at the band edges", "method": {"name": "r²SCAN with spin–orbit coupling", "program": "dft", "known_error": "In our tests on 11 semiconductors with no atom heavier than tellurium, r²SCAN's split-off energies were typically 5% under the measured ones (in Carrier and Wei, arXiv:cond-mat/0403409), while its gaps are usually too narrow, and its spin splittings have had only one test against measurement (Sakano et al., arXiv:1205.3005)."}, "notes": ["The bands, and so the gap, were made self-consistent with spin–orbit coupling, with no atom moved.", "Coordinates of k are in the reciprocal axes of the conventional cell.", "The remaining notes are on the crystal's structure and ground state.", "The gap in r²SCAN is typically 20 to 30% too narrow, by our tests."], "values": {"r²SCAN_gap_without_the_coupling_eV": 1.47, "r²SCAN_gap_with_the_coupling_eV": 1.37, "valence_top_at": "zone-boundary point k = (0, 0.5, 1)", "conduction_bottom_at": "near k = (0.3, 0, 0.33)", "valence_spin_splitting_meV": 0, "valence_spin_splitting_coefficient_α_eV_Å": "under 0.05", "conduction_spin_splitting_meV": 370}, "measured": ["Measured: band gap 1.2 eV (powder)."], "structure": {"cell": {"a": 5.681, "c": 13.925}, "sites": [["La", "6a", 0, 0, 0], ["W", "6a", 0, 0, 0.2479], ["N", "18b", 0.0006, 0.4511, 0.0186]], "relaxed_in": "r²SCAN", "starting_structure": "a calculated one from the Materials Project"}, "ground_state": {"method": "r²SCAN", "program": "dft", "energy_above_hull_meV_per_atom": 0, "magnetic_order": "none"}, "notes_on_the_results": {"notes": ["Without the coupling, neither edge is a threefold level that lies clear of the other bands, so no split-off energy is given.", "Spins at the valence edge: the band's two branches lie within 1 meV of each other. Near the zone-boundary point k = (0, 0.5, 1) they have no splitting that is linear in k, or one with a coefficient under 0.05 eV Å. The fit gives about 0.046, which is too small to be resolved here.", "Spins at the conduction edge: the band's two branches lie 373 meV apart. The edge is a valley away from the k-points at which time reversal makes them meet, so it has no linear coefficient. Of such points the band comes nearest to the edge at Γ, 157 meV higher, near which its branches part by 2αk, with α of 0.22 eV Å across [0 0 1] and next to nothing along it."]}, "run_times": {"this_property": ["r²SCAN+SOC single point with band energies (10 atoms, 4×4×4 k-mesh, with a search for the band edges over many further k-points): 19 s on 16 vCPUs (AMD EPYC)."]}}